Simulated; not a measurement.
{"formula": "ErNi2Al3", "space_group": "P6/mmm", "property": "orbital make-up of the electronic states", "method": {"name": "r²SCAN, with Löwdin's projections of the states", "program": "our DFT code", "known_error": "In our tests on 61 crystals, our DFT code and VASP agreed within 0.05 eV on a centre and 1 point on a share nine times in ten, but another choice of orbitals often changes a share by 10 to 60% of itself, and typically moves a centre by 0.1 eV, or by 0.3 for an early metal's d and 0.7 for a metal's p."}, "notes": ["Our DFT code projects the states on free atoms' orbitals, made orthogonal by Löwdin's method, and our own script averages over energy, so counts and shares are approximate.", "A shell's centre is the mean energy of the middle 80% of its filled states, over all its element's atoms, and its marks are the means around their 10% and 90% points. Its count includes its share of the bonds, so a formally empty shell has one too.", "Energies are from the Fermi level, and states are counted down to −12 eV, or −17 for Er 5d and Al 3p. A shell may have gaps between its marks, so its centre is a mean and needn't be a level. Weight in a distant band can pull a mark far out, and the centre too.", "Densities of states are of both spins, and are converged to about 5%, except beside narrow peaks and in dips. Those at the Fermi level are averaged over about 0.1 eV, so beside a steep edge they take in its tail.", "The rest of the states lies in shells that aren't named, such as most elements' outer s, or in no orbital, as between the atoms. Most metals' empty p shells aren't projected on, so their neighbours' counts and shares take in part of that weight.", "The d shell of Er is wide enough to take in part of the neighbours' states, so its weight in the filled states and at the Fermi level can be too high.", "The remaining notes are on the crystal's structure and ground state.", "Er is calculated as trivalent, with its 4f electrons held in the core, so their moment and levels are left out. Its PAW file is pslibrary's, regenerated with an added f projector that was set by agreement with VASP."], "structure": {"cell": {"a": 8.911, "c": 4.04}, "sites": [["Er", "1a", 0, 0, 0], ["Er", "2d", "1/3", "2/3", 0.5], ["Ni", "6l", 0.1807, 0.3614, 0], ["Al", "3f", 0.5, 0, 0], ["Al", "6k", 0.2979, 0, 0.5]], "relaxed_in": "r²SCAN", "starting_structure": "a calculated one from the Materials Project"}, "values": {"filled_shells": {"Er 5d": {"electrons_per_atom": 2.2, "centre_eV": -2.68, "lower_mark_eV": -6.5, "upper_mark_eV": -0.4}, "Ni 3d": {"electrons_per_atom": 8.9, "centre_eV": -2.28, "lower_mark_eV": -3.5, "upper_mark_eV": -1.2}, "Al 3p": {"electrons_per_atom": 2.4, "centre_eV": -3.57, "lower_mark_eV": -7.3, "upper_mark_eV": -0.8}}, "states_at_the_fermi_level_per_eV_per_atom": 0.35, "mean_states_per_eV_per_atom_in_ranges_from_the_fermi_level": {"−1.5 to 0 eV": 0.59, "−0.3 to 0 eV": 0.3, "0 to 0.3 eV": 0.49, "0 to 1.5 eV": 0.39}, "shares_at_the_fermi_level_percent": {"Al 3p": 29, "Ni 3d": 28, "Er 5d": 25, "the rest": 17}, "states_at_the_fermi_level_per_eV_per_atom_of_its_element": {"Er 5d": 0.53, "Ni 3d": 0.29, "Al 3p": 0.2}}, "ground_state": {"method": "r²SCAN", "program": "our DFT code", "energy_above_hull_meV_per_atom": 0, "magnetic_order_without_4f_moments": "none"}, "notes_on_the_results": {"notes": ["Within 1.5 eV of the Fermi level the density of states, per eV and atom and averaged over about 0.1 eV, is highest (0.93) at the lower end of that range. Within 1.5 eV of the Fermi level it is lowest (0.25) at the upper end of that range."]}, "run_times": {"this_property": ["Our DFT code, r²SCAN single point with density of states (18 atoms, 225 k-points, 1,296-point k-mesh for the density of states): 27 s on 16 vCPUs (AMD EPYC)."]}}